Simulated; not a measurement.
{"formula": "Sc4ZrCo", "space_group": "P4/mmm", "property": "magnetocrystalline anisotropy and orbital moments", "method": {"name": "r²SCAN with spin–orbit coupling, in the projected form, by second variation, summed by tetrahedra", "program": "dft", "known_error": "On 20 ferromagnetic metals in our tests, given their measured structures and orders, it had the measured easy direction for 16 and the anisotropy constant within a factor of two for 10, but another order can reverse its sign. r²SCAN has no unique form for spins that can tilt. On 60 random magnets with small cells, in the DFT code but with smearing, older PAW data and coarser k-meshes, the spin–orbit part in its multicollinear form, which we trust less, differed from the projected form's by a median of 21%, and had the other sign for 6. In the projected form, second variation came within 10% of self-consistent runs for 56 of the 58 of those that had both."}, "notes": ["The anisotropy is for 0 K, and includes the dipolar energy. We haven't tested the orbital moments against measurements.", "An element's sites are numbered as they come in the structure.", "The remaining notes are on the crystal's structure and ground state.", "r²SCAN puts the magnetic metals Cr, Fe and Co too low in energy beside many of their compounds, so one that has been made can seem unstable, most of all where that element is among its competing phases.", "r²SCAN can give a metal moments that are too large, or that the real one lacks, and can choose the wrong order."], "caution": "The crystal's structure or ground state is in some doubt; see the notes after the results.", "values": {"anisotropy_constant_MJ_per_m3": -0.017, "anisotropy_energy_meV_per_magnetic_atom": -0.014, "easy_plane_at_right_angles_to": "c", "direction_is_clear_of_the_k_point_error": true, "spin_magnetisation_T": 0.09, "orbital_moments_μB": {"spins along c": {"Sc1": -0.005, "Zr": -0.004, "Co": 0.046}, "spins along a": {"Sc1": -0.004, "Zr": 0.002, "Co": 0.049}}}, "structure": {"cell": {"a": 3.193, "c": 12.821}, "sites": [["Sc", "2g", 0, 0, 0.3819], ["Sc", "2h", 0.5, 0.5, 0.1763], ["Zr", "1a", 0, 0, 0], ["Co", "1d", 0.5, 0.5, 0.5]], "relaxed_in": "r²SCAN", "starting_structure": "a calculated one from the Alexandria database"}, "ground_state": {"method": "r²SCAN", "program": "dft", "energy_above_hull_meV_per_atom": 36, "magnetic_order": "ferromagnetic", "kind_of_order_is_decided_in_this_method": false}, "notes_on_the_results": {"notes": ["Spin–orbit coupling is added to the collinear state by second variation. In r²SCAN the spin moments within atomic spheres are Sc1 −0.14, Sc2 0.07, Co 1.42 μB.", "The spins lie in the plane at right angles to c. Along c they cost 0.0141 meV per magnetic atom more, so K = −0.0173 MJ/m³, to within about 0.0058 from the k-points and how they are summed.", "In meV per magnetic atom, the energy along a less that along c is made of −0.0153 from spin–orbit coupling in second variation with smearing, +0.0095 from removing the smearing and −0.0083 from the dipolar fields between the atoms (without a sample's shape). Half the change in each element's spin–orbit energy is Sc −0.0040, Zr +0.0124, Co −0.0236. That splits what two elements cause together equally between them, and would add up to the first part if second order were exact. The shares leave out what removing the smearing adds, so they are at best a rough guide to which element causes the anisotropy.", "Orbital moments are means over a site's atoms, projected on orthogonalised (Löwdin) atomic orbitals, in second variation, and positive where parallel to the atom's spin.", "The anisotropy field 2|K|/M would be 0.48 T, but no field, magnetic hardness or energy product is given as a value where μ₀M is under 0.2 T.", "The dipolar part is summed over the spin density of the run without spin–orbit coupling. It leaves out each atom's field on itself, taking an atom to be all the points that lie nearest to it. With touching spheres as the atoms, it would be −0.0089 meV per magnetic atom, in place of −0.0083.", "In its projected form, r²SCAN sees the spin density only along the direction that is being tested, so a tilt of the spins away from that direction has no exchange field.", "The finest k-mesh has 2,304 points. The directions' energies are summed on it by tetrahedra, which have no smearing but converge more slowly with the k-mesh. The density, the spin and orbital moments and the elements' shares have a Gaussian smearing of 0.1 eV. The PAW data and the cutoff, of 561 eV, are the defaults of the DFT code.", "The remaining notes are on the crystal's structure and ground state.", "The magnetic order is undecided, since the lowest states are too close to rank with confidence."]}, "run_times": {"this_property": ["r²SCAN single point (6 atoms, 288 k-points, spin-polarised): 62 s on 4 vCPUs (Intel Xeon).", "NumPy and SciPy, dipolar sum over the spin density: 10 s on 4 vCPUs (Intel Xeon).", "r²SCAN single point with force-theorem magnetic anisotropy, continued from the converged state (6 atoms, 288 k-points, 2,304-point k-mesh for the non-self-consistent bands, spin-polarised): 6.7 min on 4 vCPUs (Intel Xeon).", "Together these used 32 vCPU-minutes."]}}